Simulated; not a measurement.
{"material": "amorphous SiO₂/largely crystalline HfO₂ with an oxide layer of 75% Li and 25% Pr", "family": "dipole layers between amorphous silica and largely crystalline hafnia", "design": {"dopant": "Pr", "codopant": "Li", "share": 75}, "added_cations_1e14_per_cm2": {"Li": 5.44, "Pr": 1.81}, "method": "Learned potentials made this structure. NEP89 quenched the two films, and PET-MAD relaxed them, and then, with every mass set to 25 u, melted the middle of the stack at 5000 K, held it at 3200 K for 4.5 ps, cooled it to 1400 K in 9 ps and then to 100 K, and relaxed it. r²SCAN in our DFT code at 500 eV (PAW, Γ point, dipole correction) then relaxed it for up to 12 steps, towards 0.12 eV/Å. Atoms tagged 0 stayed where the potentials put them, and those tagged 2 moved as one body. The undoped stacks' and crystalline oxides' values were calculated beforehand in our DFT code, with the same PAW files. A threshold shift is the vacuum step of a blank, which is the same stack with a layer of HfO₂, less this stack's. The learned potential is poor for open 4f shells, so it melted La in place of Pr, and only the DFT relaxation tells the two apart. There Pr is trivalent, with its 4f electrons held in the core, so their levels are left out of the gap.", "check_against_measurements": "This method missed its check: for six elements, differences between mean shifts were 0.32 V off, where 0.25 was allowed and predicting no change gives 0.44. That supports a large change's direction, and not its size. The other quantities are unchecked. No measured shift was compared for Li. No measured shift was compared for Pr.", "limits": "There is no silicon channel, gate metal or fixed charge, and the layer was put at the interface by hand. The potentials have no explicit long-range electrostatics. PET-MAD's energies favour large dipoles more than r²SCAN's do, so it probably exaggerates differences between layers. The slab's free faces can set its gap. The melt's height is fixed by an assumed volume for each oxide, which the added thickness mostly repeats.", "note": "This is one small glass. Its step scatters from glass to glass by 0.6 to 1.2 V, depending on the layer, so only the mean of many is a prediction. A state's shares are as our DFT code divides it among the atoms, and another division would give other shares.", "caution": "Some of these results are doubtful; see the notes after them.", "zero_of_the_shifts": "The blank only adds HfO₂ to HfO₂, which should shift nothing, yet its vacuum step lies 0.26 ± 0.05 V from that of the stack with no layer, for an unknown cause. So the zero of these shifts is unsure by about that much, and those from the blank were mostly more negative than the measured ones.", "threshold_shift_of_all_cells_V": {"mean": -0.906, "standard_error": 0.068, "cells": 128, "mean_from_the_stack_with_no_layer": -0.641}, "r2SCAN": {"vacuum_step_hafnia_less_silica_eV": -1.45, "slab_gap_eV": 3.721, "highest_filled_state_shares": {"O": 0.93, "Si": 0.0, "Hf": 0.04, "Li": 0.01, "Pr": 0.02}, "lowest_empty_state_shares": {"O": 0.39, "Si": 0.0, "Hf": 0.61, "Li": 0.0, "Pr": 0.0}, "threshold_shift_V": 0.452, "largest_force_left_eV_per_angstrom": 0.124, "dopants": {"Li": {"effective_coordination_number": 3.32, "oxygen_bond_angstrom": 1.963, "share_of_its_oxygens_on_Si": 0.62, "share_of_its_oxygens_on_Hf": 0.69}, "Pr": {"effective_coordination_number": 5.57, "oxygen_bond_angstrom": 2.405, "share_of_its_oxygens_on_Si": 0.25, "share_of_its_oxygens_on_Hf": 0.75}}, "Si_O_Si_bridges": 40, "oxygens_on_one_Si": 16, "O_O_bonds": 0}, "structure_from_the_learned_potentials": {"cell_angstrom": [10.5, 10.5, 28.0], "elements": "O O Si Si Si Si O Si O O O Si O O O O O O O O Si Si Si Si O O O O O O O Si O O O O O O Si O Si O O O Si Si Si Si O O Si Si Si O O O Si O O O O O O Si Si Si O O O O O O Hf O O O Hf O Hf O O Hf Hf O Hf O O O O Hf O Hf Hf O O O O O O O O O O O O O O O O Hf O O Hf Hf O Hf O O O O Hf Hf Hf O Hf Hf Hf Hf O O O O O O Hf O O O O Hf Hf O O Hf O O Li O Li O Pr Li O Li Li O Li Pr", "tags": "01000011111001110101001001000010001001101101101111101111101100010011000011211122222122212221112211222121211111121222211212121221121122211211212111111111111111", "positions_angstrom": [[1.488, 1.186, 6.955], [3.521, 1.296, 10.125], [5.208, 3.607, 6.299], [2.001, 6.512, 8.52], [0.108, 1.765, 7.649], [2.524, 10.424, 6.729], [8.525, 5.328, 11.648], [6.914, 2.23, 12.075], [3.447, 1.038, 12.894], [1.188, 1.439, 11.587], [5.642, 3.308, 12.025], [10.142, 4.735, 7.949], [2.964, 9.984, 8.248], [9.806, 8.104, 9.979], [4.873, 9.584, 10.128], [7.415, 2.219, 13.599], [0.076, 7.246, 5.155], [8.894, 7.473, 14.691], [6.92, 10.474, 6.167], [6.369, 0.782, 11.58], [5.449, 0.636, 6.501], [6.545, 5.991, 6.44], [3.848, 7.204, 15.927], [3.738, 6.014, 6.164], [5.057, 3.62, 7.915], [6.841, 4.086, 9.826], [7.717, 6.801, 5.685], [5.443, 2.107, 5.822], [2.614, 6.814, 5.331], [1.752, 9.341, 5.797], [1.962, 7.25, 9.954], [5.653, 4.68, 8.978], [9.348, 0.839, 7.14], [1.266, 7.563, 7.524], [7.35, 8.934, 10.839], [9.539, 5.99, 7.129], [3.376, 6.123, 7.749], [5.342, 8.946, 12.577], [8.288, 4.213, 10.53], [9.103, 8.836, 6.27], [5.988, 9.712, 11.32], [0.342, 1.734, 9.221], [10.342, 3.314, 7.169], [7.837, 9.96, 14.783], [4.393, 4.242, 11.595], [9.23, 7.217, 6.084], [2.822, 1.69, 11.575], [9.826, 9.185, 18.176], [4.532, 4.973, 10.131], [9.286, 4.382, 9.271], [0.364, 0.661, 10.42], [4.172, 0.146, 9.126], [0.865, 8.317, 10.608], [8.234, 2.732, 11.254], [0.837, 8.025, 12.159], [1.258, 9.826, 10.176], [8.467, 8.707, 15.61], [7.96, 9.428, 8.364], [3.012, 3.349, 11.737], [9.332, 0.106, 10.503], [6.523, 4.466, 5.873], [3.907, 4.44, 5.736], [3.986, 0.092, 5.982], [8.612, 9.257, 9.883], [1.427, 7.761, 5.907], [8.323, 10.082, 6.938], [4.04, 5.473, 12.608], [2.751, 6.872, 14.792], [5.176, 6.732, 5.974], [1.083, 5.178, 8.56], [6.45, 5.825, 8.091], [5.37, 0.556, 8.121], [7.43, 1.584, 18.682], [7.408, 5.349, 17.062], [7.463, 4.193, 21.022], [1.022, 0.977, 16.899], [7.466, 6.79, 18.546], [8.985, 5.462, 19.153], [7.464, 7.974, 22.401], [0.469, 6.727, 20.82], [3.964, 4.199, 21.032], [5.714, 5.31, 21.306], [3.962, 7.977, 22.407], [0.849, 3.412, 18.066], [5.714, 0.066, 21.314], [0.464, 4.198, 21.032], [9.214, 1.428, 22.794], [3.607, 3.118, 17.567], [2.213, 1.433, 22.802], [3.964, 2.729, 22.425], [5.714, 1.43, 22.792], [2.27, 5.268, 13.7], [9.353, 4.251, 17.469], [2.245, 0.656, 19.222], [2.214, 9.125, 22.838], [2.214, 3.878, 22.845], [3.911, 0.188, 17.246], [9.154, 2.633, 18.83], [9.21, 3.873, 22.843], [0.467, 9.452, 21.022], [3.956, 1.48, 20.839], [5.68, 0.259, 19.172], [2.212, 6.683, 22.785], [5.664, 8.063, 18.597], [7.462, 1.475, 20.836], [0.367, 5.668, 17.074], [0.473, 5.374, 13.148], [4.227, 5.774, 16.756], [9.39, 0.098, 18.98], [5.779, 4.021, 17.206], [5.056, 8.152, 15.502], [3.952, 6.728, 20.821], [5.709, 9.463, 17.112], [0.466, 7.975, 22.406], [5.716, 9.121, 22.833], [2.214, 0.071, 21.319], [7.464, 9.448, 21.015], [3.219, 7.95, 17.276], [0.89, 8.838, 18.323], [3.962, 9.452, 21.022], [2.062, 9.803, 16.955], [0.464, 2.728, 22.426], [4.077, 1.551, 18.78], [9.215, 6.678, 22.774], [0.449, 1.599, 18.696], [9.214, 5.309, 21.306], [2.213, 5.315, 21.31], [4.106, 6.746, 18.786], [5.361, 0.287, 15.134], [5.717, 3.875, 22.844], [7.378, 8.179, 16.768], [5.662, 5.499, 19.08], [5.712, 6.681, 22.772], [0.466, 1.48, 20.839], [7.464, 2.726, 22.422], [2.476, 5.565, 19.03], [7.181, 0.31, 17.155], [9.212, 9.118, 22.831], [5.426, 2.962, 15.537], [6.973, 1.416, 15.342], [9.215, 0.065, 21.315], [9.686, 9.305, 16.554], [7.462, 6.722, 20.818], [2.059, 4.67, 17.208], [7.48, 2.782, 16.955], [9.491, 3.828, 15.565], [6.195, 9.183, 14.197], [9.0, 8.027, 18.869], [0.198, 6.76, 18.869], [5.8, 2.795, 18.829], [3.425, 1.766, 15.17], [4.667, 7.247, 12.213], [2.356, 9.752, 15.035], [3.952, 9.837, 13.675], [10.13, 6.415, 11.769], [2.356, 4.021, 15.196], [1.24, 8.71, 13.833], [8.827, 5.24, 14.101]]}, "structure_after_r2SCAN": {"cell_angstrom": [10.5, 10.5, 28.0], "elements": "O O Si Si Si Si O Si O O O Si O O O O O O O O Si Si Si Si O O O O O O O Si O O O O O O Si O Si O O O Si Si Si Si O O Si Si Si O O O Si O O O O O O Si Si Si O O O O O O Hf O O O Hf O Hf O O Hf Hf O Hf O O O O Hf O Hf Hf O O O O O O O O O O O O O O O O Hf O O Hf Hf O Hf O O O O Hf Hf Hf O Hf Hf Hf Hf O O O O O O Hf O O O O Hf Hf O O Hf O O Li O Li O Pr Li O Li Li O Li Pr", "tags": "01000011111001110101001001000010001001101101101111101111101100010011000011211122222122212221112211222121211111121222211212121221121122211211212111111111111111", "positions_angstrom": [[1.488, 1.186, 6.955], [3.527, 1.275, 10.131], [5.208, 3.607, 6.299], [2.001, 6.512, 8.52], [0.108, 1.765, 7.649], [2.524, 10.424, 6.729], [8.562, 5.047, 11.761], [6.954, 1.968, 11.985], [3.388, 0.714, 12.813], [1.151, 1.39, 11.567], [5.666, 3.021, 11.93], [10.142, 4.735, 7.949], [2.964, 9.984, 8.248], [9.813, 8.027, 9.874], [4.853, 9.5, 10.037], [7.516, 1.923, 13.498], [0.076, 7.246, 5.155], [9.043, 6.87, 14.339], [6.92, 10.474, 6.167], [6.385, 0.513, 11.556], [5.449, 0.636, 6.501], [6.545, 5.991, 6.44], [3.982, 6.478, 15.764], [3.738, 6.014, 6.164], [5.057, 3.62, 7.915], [6.836, 4.161, 9.875], [7.717, 6.801, 5.685], [5.443, 2.107, 5.822], [2.614, 6.814, 5.331], [1.752, 9.341, 5.797], [1.998, 7.219, 9.961], [5.653, 4.68, 8.978], [9.348, 0.839, 7.14], [1.266, 7.563, 7.524], [7.35, 8.718, 10.748], [9.539, 5.99, 7.129], [3.376, 6.123, 7.749], [5.299, 8.583, 12.372], [8.304, 4.085, 10.522], [9.103, 8.836, 6.27], [5.973, 9.466, 11.216], [0.315, 1.632, 9.221], [10.342, 3.314, 7.169], [7.919, 9.334, 14.504], [4.47, 4.042, 11.587], [9.23, 7.217, 6.084], [2.79, 1.524, 11.584], [9.939, 8.427, 17.88], [4.494, 4.832, 10.142], [9.279, 4.339, 9.259], [0.334, 0.559, 10.426], [4.172, 0.146, 9.126], [0.814, 8.19, 10.612], [8.188, 2.528, 11.074], [0.72, 7.851, 12.147], [1.245, 9.725, 10.252], [8.565, 8.063, 15.298], [7.96, 9.428, 8.364], [3.041, 3.182, 11.854], [9.31, -0.01, 10.533], [6.523, 4.466, 5.873], [3.907, 4.44, 5.736], [3.986, 0.092, 5.982], [8.618, 9.158, 9.85], [1.427, 7.761, 5.907], [8.323, 10.082, 6.938], [4.169, 5.219, 12.651], [2.749, 6.138, 14.803], [5.176, 6.732, 5.974], [1.083, 5.178, 8.56], [6.45, 5.825, 8.091], [5.37, 0.556, 8.121], [7.544, 0.815, 18.463], [7.556, 4.628, 16.781], [7.603, 3.405, 20.814], [1.277, 0.287, 16.706], [7.619, 6.003, 18.307], [9.089, 4.679, 18.956], [7.604, 7.186, 22.192], [0.608, 5.939, 20.611], [4.103, 3.41, 20.823], [5.854, 4.521, 21.097], [4.102, 7.188, 22.198], [0.973, 2.668, 17.925], [5.854, -0.723, 21.105], [0.603, 3.41, 20.823], [9.353, 0.64, 22.585], [3.695, 2.38, 17.426], [2.352, 0.644, 22.593], [4.103, 1.94, 22.216], [5.854, 0.642, 22.583], [2.324, 4.597, 13.572], [9.487, 3.429, 17.293], [2.389, -0.174, 19.016], [2.354, 8.337, 22.629], [2.353, 3.089, 22.636], [4.088, -0.514, 17.028], [9.288, 1.815, 18.631], [9.35, 3.085, 22.634], [0.606, 8.664, 20.813], [4.096, 0.691, 20.63], [5.822, -0.528, 18.974], [2.352, 5.894, 22.576], [5.869, 7.279, 18.394], [7.602, 0.687, 20.628], [0.456, 4.932, 16.909], [0.531, 4.97, 13.194], [4.389, 5.056, 16.589], [9.539, -0.69, 18.735], [5.902, 3.29, 17.042], [5.165, 7.429, 15.279], [4.091, 5.94, 20.612], [5.837, 8.682, 16.92], [0.605, 7.187, 22.198], [5.855, 8.333, 22.624], [2.353, -0.717, 21.11], [7.603, 8.66, 20.806], [3.46, 7.277, 17.144], [0.995, 8.048, 18.023], [4.102, 8.664, 20.813], [2.249, 9.058, 16.785], [0.603, 1.94, 22.217], [4.216, 0.792, 18.586], [9.354, 5.89, 22.565], [0.597, 0.828, 18.494], [9.353, 4.52, 21.097], [2.353, 4.527, 21.102], [4.274, 5.987, 18.594], [5.433, -0.33, 14.824], [5.856, 3.086, 22.635], [7.5, 7.485, 16.446], [5.816, 4.716, 18.876], [5.852, 5.893, 22.563], [0.605, 0.692, 20.63], [7.603, 1.938, 22.213], [2.617, 4.845, 18.833], [7.233, -0.394, 16.892], [9.352, 8.33, 22.623], [5.496, 2.265, 15.401], [7.034, 0.752, 15.095], [9.355, -0.723, 21.106], [9.784, 8.633, 16.268], [7.602, 5.933, 20.609], [2.142, 3.951, 17.033], [7.594, 2.072, 16.792], [9.709, 2.976, 15.431], [6.187, 8.581, 13.978], [9.121, 7.26, 18.572], [0.316, 6.003, 18.649], [5.92, 2.018, 18.649], [3.436, 1.096, 15.138], [4.58, 6.934, 11.957], [2.502, 9.085, 14.877], [3.922, 9.403, 13.421], [9.889, 6.524, 12.366], [2.432, 3.307, 15.042], [1.209, 8.091, 13.869], [8.913, 4.513, 14.065]]}, "notes_on_the_results": {"known_limit": "Where our DFT code holds a lanthanide's 4f shell in the core, it uses pslibrary's PAW files with an added f projector. That projector was set by agreement with VASP, so a repeat in VASP isn't wholly independent. "}, "run_times": ["melt and quench of 2 cells with the learned potential PET-MAD, 64 runs (158 atoms): 2,025 to 6,160 s each on 4 vCPUs (AMD EPYC, Intel Xeon).", "r²SCAN relaxation in our DFT code, 128 runs (158 atoms): 114 to 981 s each on 16 vCPUs (AMD EPYC, Intel Xeon).", "HSE06 single point in our DFT code, 4 runs (158 atoms): 711 to 928 s each on 16 vCPUs (Intel Xeon)."]}